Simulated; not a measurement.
{"formula": "Hf3Rh2Ga3", "space_group": "P-62m", "property": "plasma frequency and Fermi velocity", "method": {"name": "r²SCAN", "program": "The DFT code and BoltzTraP2 26.3.1", "known_error": "In our tests on 28 metals, its plasma frequencies missed the measured ones by 13% in the median and were mostly too high, most of all in the magnets Fe and FeSn, at 1.7 and 2.6 times the measured."}, "notes": ["BoltzTraP2 interpolated the bands from 315 irreducible k-points. The sums over the Fermi surface are at 300 K, without spin–orbit coupling. The plasma frequency is Drude's, unscreened. All electrons are taken to have one mean free path λ, which isn't calculated. Correlations that make electrons heavier are left out."], "structure": {"cell": {"a": 7.05, "c": 3.277}, "sites": [["Hf", "3f", 0.4113, 0, 0], ["Rh", "2d", "1/3", "2/3", 0.5], ["Ga", "3g", 0.7689, 0, 0.5]], "relaxed_in": "r²SCAN", "starting_structure": "a calculated one from the Alexandria database"}, "values": {"plasma_frequency_eV": 4.2, "rms_fermi_velocity_1e5_m_per_s": 5.01, "resistivity_times_mean_free_path_1e-16_ohm_m2": 15.5, "lowest_plasma_frequency_eV": 3.17, "highest_plasma_frequency_eV": 5.73, "resistivity_times_mean_free_path_along_best_axis_1e-16_ohm_m2": 9.29, "resistivity_times_mean_free_path_along_worst_axis_1e-16_ohm_m2": 23.2}, "ground_state": {"method": "r²SCAN", "program": "dft", "energy_above_hull_meV_per_atom": 97, "magnetic_order": "none"}, "notes_on_the_results": {"notes": ["The plasma frequency is 3.17 eV in the ab plane and 5.73 along c, with a root mean square of 4.20. On their own k-mesh, these sums have 0.47 states per eV and atom at the Fermi level.", "The resistivity times λ is 23.2 × 10⁻¹⁶ Ω m² in the ab plane and 9.29 along c, with a harmonic mean of 15.5."]}, "run_times": {"this_property": ["r²SCAN single point with band energies, 2 runs (8 atoms, 432 k-points): 41 s (bands at 64 k-points) and 47 s (bands at 154 k-points) on 4 vCPUs (Intel Xeon).", "r²SCAN single point with band energies, 3 runs (8 atoms, 432 k-points): from 26 s (bands at 320 k-points) to 38 s (bands at 315 k-points) on 16 vCPUs (Intel Xeon), summing to 97 s.", "BoltzTraP2, band interpolation and Boltzmann transport, 3 runs (8 atoms, 5 bands): from 4 s (64 irreducible k-points) to 8 s (315 irreducible k-points) on 4 vCPUs (AMD EPYC), summing to 17 s.", "Together these used 33 vCPU-minutes."]}}